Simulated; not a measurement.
{"formula": "Ca2Pt2InSn3", "space_group": "Cm", "property": "Mössbauer parameters", "of": {"nucleus": "119Sn"}, "method": {"name": "r²SCAN", "program": "dft", "known_error": "In our tests its isomer shifts missed 27 measured ones by 0.12 mm/s on average, and its splittings were typically a quarter off, and too large for tin(II)."}, "notes": ["The parameters are for atoms at rest. Velocities are for the γ ray of 23.87 keV. The splitting has the sign of eQVzz, for the excited level's tabulated quadrupole moment Q of −132 mb (Stone, IAEA, INDC(NDS)-0833, 2021). A site's number counts its element's sites in the structure's order.", "The isomer shift is against CaSnO₃ or SnO₂, from the density at the nucleus by a straight line that is fitted to the measured shifts of 27 sites. How well it ranks similar crystals hasn't been tested.", "Spin–orbit coupling is left out, which can move the gradients at and beside Pt, In and Sn. In our tests it moved some heavy elements' by next to nothing, and Bi's in Bi₂Se₃ by over half."], "structure": {"cell": {"a": 10.909, "b": 4.418, "c": 7.559, "beta": 90.59}, "sites": [["Ca", "2a", 0, 0, 0], ["Ca", "2a", 0.14, 0, 0.4993], ["Pt", "2a", 0.278, 0, 0.9963], ["Pt", "2a", 0.8609, 0, 0.506], ["In", "2a", 0.4296, 0, 0.2974], ["Sn", "2a", 0.4295, 0, 0.7024], ["Sn", "2a", 0.7096, 0, 0.7966], ["Sn", "2a", 0.7152, 0, 0.2051]], "relaxed_in": "r²SCAN", "starting_structure": "a calculated one from the Open Quantum Materials Database"}, "values": {"sites": {"Sn1": {"isomer_shift_mm_per_s": 1.9, "quadrupole_splitting_mm_per_s": -1.1, "Vzz_1e21_V_per_m2": 13.1, "asymmetry": 0.29, "Vzz_axis": "along a"}, "Sn2": {"isomer_shift_mm_per_s": 1.93, "quadrupole_splitting_mm_per_s": -0.97, "Vzz_1e21_V_per_m2": 11.3, "asymmetry": 0.45, "Vzz_axis": "along a"}, "Sn3": {"isomer_shift_mm_per_s": 1.88, "quadrupole_splitting_mm_per_s": -0.7, "Vzz_1e21_V_per_m2": 7.96, "asymmetry": 0.6, "Vzz_axis": "at 61° to its shortest bond (to Pt)"}}, "mean_isomer_shift_mm_per_s": 1.9}, "ground_state": {"method": "r²SCAN", "program": "dft", "energy_above_hull_meV_per_atom": 1, "magnetic_order": "none"}, "notes_on_the_results": {"notes": ["By Löwdin's projections, Sn1's valence shell holds 1.41 s and 2.83 p electrons, of which the p orbital along the axis of Vzz holds 0.83 electrons, and the two across it 1.00 each on average; Sn2's valence shell holds 1.44 s and 2.82 p electrons, of which the p orbital along the axis of Vzz holds 0.84 electrons, and the two across it 0.99 each on average; Sn3's valence shell holds 1.39 s and 2.82 p electrons, of which the p orbital along the axis of Vzz holds 0.87 electrons, and the two across it 0.97 each on average. These counts move charge from anions to cations, so they compare only between sites with like neighbours, and to about 0.03 electron. In our tests an imbalance of under 0.2 electron followed the gradient poorly. In a few test crystals an s electron was worth about +3.6 mm/s of shift, and a p electron −0.4."]}, "run_times": {"this_property": ["r²SCAN single point with electric field gradients, 2 runs (8 atoms): 23 s (960 k-points) and 42 s (2,160 k-points) on 16 vCPUs (AMD EPYC).", "r²SCAN single point (8 atoms, 540 k-points): 18 s on 16 vCPUs (AMD EPYC).", "Together these used 22 vCPU-minutes."]}}